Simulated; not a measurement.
{"formula": "Ba2MgZn3Sn4", "space_group": "P-4m2", "property": "relaxed structure and formation energy", "method": {"name": "r²SCAN", "program": "dft", "known_error": "On alloys and other crystals with few anions or none in our tests, it missed measured formation enthalpies by 0.05 eV per atom and volumes by 1.5% on average. Its competing phases and elements may have used one too. Put on one zero, their energies agreed within 0.13 meV per atom in nine of ten, but about one magnetic run in fifty ended in another state."}, "notes": ["A learned potential took the relaxation's first steps, and DFT finished it. No distortion of lower symmetry was looked for, except any that an order of spins or orbitals brings, so the crystal may be unstable against one.", "The values with spin–orbit coupling rest on a further run, with no atom moved. All the others leave it out.", "The hull is built from a list of measured and predicted phases of these elements, in the same method. Most of those were relaxed by a learned potential and then loosely by DFT, which in a few left the potential's cell as it was.", "The states at the Fermi level are averaged over about 0.1 eV.", "A label such as Zn1 counts that element's sites, in the structure's order.", "The formation energy is relative to bcc Ba, hcp Mg, hcp Zn and grey Sn.", "Our list of phases has no other structure of this formula, so none was compared.", "r²SCAN puts grey tin, the reference for Sn, about 0.1 eV per atom too far below white tin, the metal (against the real difference in Mehl et al., arXiv:2010.07168). So a metal's formation energy can be about 0.1 eV too high for each Sn atom, as our fit to measured intermetallics also finds, with a wide scatter. That changes its energy above the hull only where elemental Sn is a competing phase."], "values": {"formation_energy_eV_per_atom": -0.495, "energy_above_hull_meV_per_atom": 8, "cohesive_energy_eV_per_atom": 2.82, "band_gap_eV": 0.0, "states_at_fermi_level_per_eV_per_atom": 0.23, "unenhanced_sommerfeld_coefficient_mJ_per_K2_per_mol_of_atoms": 0.54, "density_g_per_cm3": 6.1, "volume_Å3_per_atom": 26.41, "magnetic_order": "none", "formation_energy_with_spin_orbit_eV_per_atom": -0.497, "band_gap_with_spin_orbit_eV": 0.0, "states_at_fermi_level_with_spin_orbit_per_eV_per_atom": 0.23, "dimensions_of_bonding": 3, "is_polar": false, "nearest_neighbours_Å": {"Zn–Sn": 2.68, "Mg–Sn": 2.86, "Ba–Zn": 3.63}, "neighbours": {"Ba": "6 Zn (4 at 3.63 and 2 at 3.78 Å), 8 Sn (4 at 3.63 and 4 at 3.74 Å) and 2 Mg at 3.78 Å", "Mg": "4 Sn at 2.86 Å, 4 Zn at 3.37 Å and 4 Ba at 3.78 Å", "Zn1": "4 Sn at 2.86 Å, 4 Mg at 3.37 Å and 4 Ba at 3.78 Å", "Zn2": "5 Sn (1 at 2.68 and 4 at 2.84 Å) and 4 Ba at 3.63 Å", "Sn1 and Sn2": "4 Zn at 2.84 Å, 4 Sn at 3.37 Å and 4 Ba at 3.74 Å [distorted cuboctahedron]", "Sn3": "3 Zn (1 at 2.68 and 2 at 2.86 Å), 2 Mg at 2.86 Å and 4 Ba at 3.63 Å"}, "lowest_mixture_of_other_formulas": [{"formula": "BaZn2Sn2", "space_group": "P4/nmm", "share_of_atoms": 0.5, "formation_energy_eV_per_atom": -0.467, "structure_is_from": "the Materials Project"}, {"formula": "BaMgZnSn2", "space_group": "P4/nmm", "share_of_atoms": 0.5, "formation_energy_eV_per_atom": -0.54, "structure_is_from": "our own calculations"}], "energy_above_that_mixture_meV_per_atom": 8}, "structure": {"cell": {"a": 4.764, "c": 11.633}, "sites": [["Ba", "2g", 0, 0.5, 0.2521], ["Mg", "1a", 0, 0, 0], ["Zn", "1b", 0.5, 0.5, 0], ["Zn", "2g", 0, 0.5, 0.6326], ["Sn", "1c", 0.5, 0.5, 0.5], ["Sn", "1d", 0, 0, 0.5], ["Sn", "2g", 0, 0.5, 0.8632]], "relaxed_in": "r²SCAN", "before_relaxation": {"source": "a calculated one from the Alexandria database", "space_group": "P-4m2", "cell": {"a": 4.8, "c": 11.751}, "sites": [["Ba", "2g", 0, 0.5, 0.2517], ["Mg", "1a", 0, 0, 0], ["Zn", "1b", 0.5, 0.5, 0], ["Zn", "2g", 0, 0.5, 0.6326], ["Sn", "1c", 0.5, 0.5, 0.5], ["Sn", "1d", 0, 0, 0.5], ["Sn", "2g", 0, 0.5, 0.8636]]}}, "notes_on_the_results": {"notes": ["The relaxed crystal is itself among the listed phases, one from Alexandria.", "No lower state came from starting with parallel spins.", "Its electrons could fill whole bands, but these overlap the next by at least 0.73 eV."]}, "run_times": {"relaxation_and_ground_state": ["The learned potential PET-MAD, first guess at the structure, which DFT may not use (10 atoms): 16 s on 4 vCPUs (AMD EPYC).", "r²SCAN single point, 5 runs (10 atoms): from 13 s (128 k-points, spin-polarised, light settings) to 22 s (32 k-points, spin-polarised) on 4 vCPUs (AMD EPYC), summing to 88 s.", "r²SCAN relaxation (10 atoms, 144 k-points, 6 steps): 16 s on 16 vCPUs (AMD EPYC).", "r²SCAN single point with band energies, 2 runs (10 atoms, 192 k-points): 18 s (bands at 104 k-points) and 22 s (bands at 287 k-points) on 16 vCPUs (AMD EPYC).", "r²SCAN single point with band energies, 2 runs (10 atoms, 192 k-points): 14 s (bands at 17 k-points) and 31 s (bands at 39 k-points) on 4 vCPUs (AMD EPYC).", "r²SCAN single point with density of states (10 atoms, 72 k-points, 576-point k-mesh for the density of states): 28 s on 4 vCPUs (AMD EPYC).", "r²SCAN+SOC single point with density of states (10 atoms, 72 k-points, 576-point k-mesh for the density of states): 40 s on 16 vCPUs (AMD EPYC).", "Together these used 37 vCPU-minutes."]}}